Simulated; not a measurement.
{"formula": "HgS", "space_group": "P3_221", "property": "point defect", "of": {"defect": "interstitial H"}, "method": {"name": "r²SCAN+rVV10 supercell at one k-point, searched from several starting structures in PBEsol, corrected for its size, and set against HSE06's band edges, with the energies of the states that are stable or nearly so from a larger supercell of 144 atoms", "program": "VASP 6.6.1, with our DFT code for the band edges and the permittivity, and pydefect 0.10.1 for the correction", "known_error": "Hydrogen's levels were 0.07 eV from measured ones on average in eight semiconductors; formation energies were 0.5 eV off for Schottky and Frenkel pairs, nearly all in halides, and a like calculation of neutral oxygen vacancies was 0.8 eV off; those tests had no larger supercell."}, "notes": ["Charges from +1 to −1 were calculated, in a supercell of 54 atoms whose images lie 12.0 Å apart. There, at one mean-value k-point, away from Γ, VASP relaxed 13 defect structures with PBEsol, and then, with r²SCAN+rVV10, the best at each charge that the defect held. A relaxation stops, often at its first step in the second functional, once it is predicted to gain under 4 meV more in the first or 8 meV in the second, and that gain is counted. One that runs out of steps may have up to 50 meV left. The size correction (after Kumagai and Oba) uses a static permittivity of 15 to 21 by axis.", "Only the nearest neighbours are listed, so longer bonds may be left out.", "The remaining notes are on the crystal's structure and ground state.", "The gap in r²SCAN+rVV10 is typically 20 to 30% too narrow, by our tests."], "values": {"host_band_gap_eV": 2.21, "stable_charges": [1, -1], "transition_levels": [{"charges": "+1/-1", "above_valence_band_eV": 1.92, "below_conduction_band_eV": 0.29}], "formation_energy_with_fermi_level_at_valence_band_top_eV": {"+1": -0.03, "-1": 3.82}, "formation_energy_with_fermi_level_in_mid_gap_eV": 1.08, "growth_for_these_energies": {"favours_the_defect": "most", "chemical_potentials_from_elements_at_0_K_eV": {"H": -0.71}, "in_equilibrium_with": ["H₂ gas at 1000 K and 1 bar"]}}, "structure": {"cell": {"a": 4.161, "c": 9.534}, "sites": [["Hg", "3a", 0.2768, 0, "2/3"], ["S", "3b", 0.5076, 0, "1/6"]], "relaxed_in": "r²SCAN+rVV10", "starting_structure": "a measured one from the Crystallography Open Database"}, "ground_state": {"method": "r²SCAN+rVV10", "program": "our DFT code", "energy_above_hull_meV_per_atom": 0, "magnetic_order": "none"}, "notes_on_the_results": {"notes": ["Aligned by the mean electrostatic potential, HSE06's valence-band top lies 0.36 eV below r²SCAN+rVV10's, and its conduction-band bottom 0.20 eV above r²SCAN+rVV10's, whose gap is 1.65 eV with the supercell's settings. These values leave out spin–orbit coupling, which narrows the ground state's gap by 0.02 eV. Unless it is said below, a deep level stays put while those edges move, so its depth changes by that edge's shift.", "With r²SCAN+rVV10, VASP also relaxed the states that are stable or nearly so in a larger supercell, of 144 atoms whose images lie 15.7 Å apart, and corrected them likewise. That changed their energies by +0.05 eV at +1 and −0.08 eV at −1. The results include those changes, while the structures and any other state's energy are the first cell's. Counting from the valence-band top, the first cell alone gave (+1/−1) at 1.98 eV.", "The level (+1/−1) takes more than one electron at once (negative U), and there the charge 0 lies 0.26 eV higher by a hydrogen-like estimate.", "At a charge of +1, it has 1 S at 1.36 Å. At a charge of −1, it has 1 Hg at 1.65 Å.", "H₂ is taken as no richer than at 1000 K and 1 bar, and all else is at 0 K. Steam and hydrogen's other gaseous compounds are counted only as solids at 0 K, so in a crystal that hydrogen reduces easily the true formation energy is higher. With the Fermi level less than 0.03 eV above the valence-band top its energy is below zero, so it would form until it had pushed the Fermi level back."]}, "run_times": {"this_property": ["Our DFT code, r²SCAN single point, 2 runs (6 atoms): 6 s (72 k-points) and 11 s (300 k-points) on 4 vCPUs (AMD EPYC).", "Our DFT code, r²SCAN single point with band energies, 4 runs (6 atoms): from 6 s (72 k-points, bands at 12 k-points) to 11 s (72 k-points, bands at 69 k-points) on 4 vCPUs (AMD EPYC), summing to 30 s.", "Our DFT code, HSE06 single point with band energies (6 atoms, 72 k-points, bands at 2 k-points): 20 s on 16 vCPUs (AMD EPYC).", "Our DFT code, r²SCAN DFPT Γ-point phonons, permittivity and Born charges with their ground state (6 atoms, 144 k-points, further k-points of its own for the field's response): 19 s on 16 vCPUs (AMD EPYC).", "pydefect, finite-size charge corrections, 14 runs: 2 to 3 s each on 4 vCPUs, summing to 29 s.", "Its runs, timed or not, include those on the perfect crystal, and any on an element, but not those behind its hull of competing phases."]}}